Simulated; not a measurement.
{"formula": "Ti3Rh2Ir", "space_group": "P4/mmm", "property": "relaxed structure and formation energy", "method": {"name": "r²SCAN", "program": "dft", "known_error": "On alloys and other crystals with few anions or none in our tests, it missed measured formation enthalpies by 0.05 eV per atom and volumes by 1.5% on average. Its competing phases and elements may have used any of our builds. Put on one zero, their energies agreed within 0.13 meV per atom in nine of ten, but about one magnetic run in fifty ended in another state."}, "notes": ["A learned potential took the relaxation's first steps, and DFT finished it. No distortion of lower symmetry was looked for, except any that an order of spins or orbitals brings, so the crystal may be unstable against one.", "The values with spin–orbit coupling rest on a further run, with no atom moved and the spins started along c. All the others leave it out.", "The hull is built from a list of measured and predicted phases of these elements, in the same method. Most of those were relaxed by a learned potential and then loosely by DFT, which in a few left the potential's cell as it was.", "In our tests the cohesive energies of 22 transition metals missed by 0.4 eV per atom on average, and a compound carries its elements' errors in proportion.", "The states at the Fermi level are averaged over about 0.1 eV.", "A label such as Ti1 counts that element's sites, in the structure's order.", "The formation energy is relative to ω-Ti (lower in r²SCAN than its usual form), fcc Rh and fcc Ir.", "Our list of phases has no other structure of this formula, so none was compared."], "caution": "Some of these results are doubtful; see the notes after them.", "structure": {"cell": {"a": 2.939, "c": 10.27}, "sites": [["Ti", "1a", 0, 0, 0], ["Ti", "2g", 0, 0, 0.3331], ["Rh", "2h", 0.5, 0.5, 0.1734], ["Ir", "1d", 0.5, 0.5, 0.5]], "relaxed_in": "r²SCAN", "before_relaxation": {"source": "a calculated one from the Alexandria database", "space_group": "P4/mmm", "cell": {"a": 2.958, "c": 10.289}, "sites": [["Ti", "1a", 0, 0, 0], ["Ti", "2g", 0, 0, 0.3331], ["Rh", "2h", 0.5, 0.5, 0.1684], ["Ir", "1d", 0.5, 0.5, 0.5]]}}, "values": {"formation_energy_eV_per_atom": -0.844, "energy_above_hull_meV_per_atom": 24, "cohesive_energy_eV_per_atom": 6.19, "band_gap_eV": 0.0, "states_at_fermi_level_per_eV_per_atom": 0.72, "unenhanced_sommerfeld_coefficient_mJ_per_K2_per_mol_of_atoms": 1.7, "density_g_per_cm3": 10.14, "volume_Å3_per_atom": 14.78, "magnetic_order": "antiferromagnetic", "kind_of_order_is_decided_in_this_method": false, "net_moment_μB_per_formula_unit": 0.0, "formation_energy_with_spin_orbit_eV_per_atom": -0.841, "band_gap_with_spin_orbit_eV": 0.0, "states_at_fermi_level_with_spin_orbit_per_eV_per_atom": 0.72, "dimensions_of_bonding": 3, "is_polar": false, "nearest_neighbours_Å": {"Ti–Rh": 2.65, "Ti–Ir": 2.69}, "neighbours": {"Ti1": "8 Rh at 2.74 Å and 6 Ti (4 at 2.94 and 2 at 3.42 Å)", "Ti2": "4 Rh at 2.65 Å, 4 Ir at 2.69 Å and 6 Ti (4 at 2.94, 1 at 3.42 and 1 at 3.43 Å)", "Rh": "8 Ti (4 at 2.65 and 4 at 2.74 Å) and 4 Rh at 2.94 Å", "Ir": "8 Ti at 2.69 Å and 4 Ir at 2.94 Å"}, "shortest_distances_of_other_pairs_Å": {"Rh–Ir": 3.35}, "lowest_mixture_of_other_formulas": [{"formula": "Ti2RhIr", "space_group": "Cmcm", "share_of_atoms": 0.667, "formation_energy_eV_per_atom": -0.895, "structure_is_by_analogy": true}, {"formula": "TiRh", "space_group": "Cmcm", "share_of_atoms": 0.333, "formation_energy_eV_per_atom": -0.814, "structure_is_by_analogy": true}], "energy_above_that_mixture_meV_per_atom": 24}, "notes_on_the_results": {"notes": ["The magnetic order is undecided, since the lowest states are too close to rank with confidence. DFT often gives a metal weak moments that the real one lacks, so this one's may not be real."]}, "run_times": {"relaxation_and_ground_state": ["The learned potential PET-MAD, first guess at the structure, which DFT may not use (6 atoms): 16 s on 4 vCPUs (AMD EPYC).", "r²SCAN single point, 16 runs: from 9 s (6 atoms, 400 k-points, light settings) to 26 s (6 atoms, 1,152 k-points, spin-polarised) on 4 vCPUs (AMD EPYC), summing to 3.9 min.", "r²SCAN single point (12 atoms, 576 k-points, spin-polarised): 11 s on 16 vCPUs (AMD EPYC).", "r²SCAN relaxation (6 atoms, 486 k-points, 6 steps): 18 s on 4 vCPUs (AMD EPYC).", "r²SCAN relaxation, 2 runs (spin-polarised, 6 steps): 24 s (6 atoms, 1,152 k-points) and 45 s (12 atoms, 576 k-points) on 16 vCPUs (AMD EPYC).", "r²SCAN single point, 2 runs (12 atoms, spin-polarised, light settings): 32 s (196 k-points) and 69 s (200 k-points) on 4 vCPUs (AMD EPYC).", "r²SCAN single point with band energies (12 atoms, 576 k-points, bands at 147 k-points, spin-polarised): 24 s on 16 vCPUs (AMD EPYC).", "r²SCAN single point with density of states (12 atoms, 98 k-points, 784-point k-mesh for the density of states, spin-polarised): 16 s on 16 vCPUs (AMD EPYC).", "r²SCAN+SOC single point with density of states (12 atoms, 98 k-points, 784-point k-mesh for the density of states): 35 s on 16 vCPUs (AMD EPYC).", "Together these used 66 vCPU-minutes."]}}